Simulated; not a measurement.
{"formula": "C8H5F2N3S", "space_group": "P2_1/c", "property": "band gap", "method": {"name": "HSE06, without phonons or spin–orbit coupling, but for the values that name the coupling", "program": "dft", "known_error": ""}, "caution": "The crystal's structure or ground state is in some doubt; see the notes after the results.", "values": {"band_gap_eV": 3.59, "gap_type": "direct", "valence_top_at": "Γ", "conduction_bottom_at": "Γ", "least_direct_gap_eV": 3.59, "band_gap_with_spin_orbit_eV": 3.59}, "structure": {"cell": {"a": 8.444, "b": 8.788, "c": 10.799, "beta": 96.93}, "sites": [["C", "4e", 0.0783, 0.2162, 0.1537], ["C", "4e", 0.1063, 0.1564, 0.5834], ["C", "4e", 0.1368, 0.077, 0.1214], ["C", "4e", 0.1892, 0.1699, 0.4804], ["C", "4e", 0.2254, 0.0564, 0.0208], ["C", "4e", 0.2453, 0.1886, 0.9519], ["C", "4e", 0.292, 0.5895, 0.4901], ["C", "4e", 0.3904, 0.6839, 0.9008], ["H", "4e", 0.0129, 0.2236, 0.2336], ["H", "4e", 0.0641, 0.046, 0.6096], ["H", "4e", 0.2136, 0.0733, 0.4236], ["H", "4e", 0.4379, 0.591, 0.7391], ["H", "4e", 0.5038, 0.0166, 0.3752], ["N", "4e", 0.3312, 0.6968, 0.5717], ["N", "4e", 0.3868, 0.6749, 0.023], ["N", "4e", 0.4404, 0.5723, 0.8317], ["S", "4e", 0.3243, 0.6413, 0.3385], ["F", "4e", 0.1036, 0.5447, 0.6892], ["F", "4e", 0.3249, 0.1762, 0.8517]], "relaxed_in": "r²SCAN+rVV10", "starting_structure": "a measured one from the Crystallography Open Database"}, "ground_state": {"method": "r²SCAN+rVV10", "program": "dft", "energy_above_hull_meV_per_atom": 323, "band_gap_eV": 2.84, "magnetic_order": "none"}, "notes_on_the_results": {"notes": ["Spin–orbit coupling doesn't change the gap in r²SCAN on this structure, and so is taken not to change HSE06's.", "The remaining notes are on the crystal's structure and ground state.", "Its volume ends 8% smaller and its cell's a ends 7% shorter than in the measured structure from which it began. The calculation leaves out thermal and zero-point expansion."]}, "run_times": {"this_property": ["HSE06 single point with band energies (76 atoms, 12 k-points, bands at 6 k-points): 43 s on 32 vCPUs (Intel Xeon).", "r²SCAN single point, 2 runs (76 atoms): 10 s (12 k-points) and 25 s (54 k-points) on 16 vCPUs (Intel Xeon).", "r²SCAN single point with band energies, 2 runs (76 atoms, 12 k-points): 20 s (bands at 14 k-points) and 43 s (bands at 60 k-points) on 16 vCPUs (Intel Xeon).", "r²SCAN+SOC single point with band energies (76 atoms, 12 k-points, with a search for the band edges over many further k-points): 45 s on 16 vCPUs (Intel Xeon).", "Together these used 61 vCPU-minutes.", "Of these, the runs added for a study of the band edges with spin–orbit coupling (methods run: r²SCAN, r²SCAN+SOC) used 38 vCPU-minutes.", "A calculation may also rest on runs that weren't added for it."]}}